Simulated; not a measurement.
{"formula": "Y2Be2FeSi2O10", "space_group": "P2_1/c", "property": "infrared spectrum", "method": {"name": "r²SCAN+U (U = 2.5 eV on Fe), from the harmonic vibrations at Γ and the Born charges, with those charges from Berry phases, and with the electronic permittivity in HSE06", "program": "dft", "known_error": "In our tests of r²SCAN on 200 measured infrared and Raman lines of 41 crystals, half of the frequencies were within 1.6% and nine in ten within 7%, soft ones worst, but no intensity was compared with a measurement; none of those tests was on a magnet."}, "notes": ["In our tests HSE06's electronic permittivity was 5% below the measured one in MnO, and 7 to 25% below PBEsol+U's in four oxides.", "By symmetry, the optical modes are 24Ag + 24Bg, seen in Raman spectra alone; and 26Au + 25Bu, seen in infrared spectra alone.", "Only a few kinds of bond are examined in naming a mode's motion, so it may also stretch others.", "The lines are at their harmonic, transverse frequencies. Stability away from Γ wasn't calculated. Intensities are areas, averaged over directions and for a mole of the formula as it's written. A relative one has the largest as 100, and is null where symmetry forbids the line. Brackets give the direction of the field that is absorbed. Only the main shares of the kinetic energy are given.", "The remaining notes are on the crystal's structure and ground state.", "In our tests on oxides, the gap in r²SCAN with a U missed measured ones by 0.5 eV on average, and was about as often too wide as too narrow.", "r²SCAN+U can choose the wrong magnetic order, or give one to a crystal that really has none."], "caution": "Some of these results are doubtful; see the notes after them.", "values": {"infrared_active_lines": 51, "strongest_line_cm-1": 987, "its_intensity_km_per_mol": 1766, "total_intensity_km_per_mol": 13365, "highest_polar_longitudinal_frequency_cm-1": 1106, "lines": [{"frequency_cm-1": 100, "symmetry": "Au (∥ b)", "relative_intensity": 0, "raman_active": false, "kinetic_energy": "Y 72%, O 17%"}, {"frequency_cm-1": 129, "symmetry": "Bu (⊥ b)", "relative_intensity": 0, "raman_active": false, "kinetic_energy": "Fe 38%, Y 35%, O 20%"}, {"frequency_cm-1": 132, "symmetry": "Ag", "relative_intensity": null, "raman_active": true, "kinetic_energy": "Y 85%"}, {"frequency_cm-1": 137, "symmetry": "Bg", "relative_intensity": null, "raman_active": true, "kinetic_energy": "Y 86%"}, {"frequency_cm-1": 139, "symmetry": "Ag", "relative_intensity": null, "raman_active": true, "kinetic_energy": "Y 92%"}, {"frequency_cm-1": 143, "symmetry": "Au (∥ b)", "relative_intensity": 0, "raman_active": false, "kinetic_energy": "Y 60%, Fe 23%"}, {"frequency_cm-1": 149, "symmetry": "Au (∥ b)", "relative_intensity": 1, "raman_active": false, "kinetic_energy": "Fe 69%, O 23%"}, {"frequency_cm-1": 172, "symmetry": "Bu (⊥ b)", "relative_intensity": 2, "raman_active": false, "kinetic_energy": "Fe 54%, Y 33%"}, {"frequency_cm-1": 177, "symmetry": "Ag", "relative_intensity": null, "raman_active": true, "kinetic_energy": "Y 54%, O 28%, Si 17%"}, {"frequency_cm-1": 179, "symmetry": "Bu (⊥ b)", "relative_intensity": 4, "raman_active": false, "kinetic_energy": "Fe 55%, Y 34%"}, {"frequency_cm-1": 188, "symmetry": "Bg", "relative_intensity": null, "raman_active": true, "kinetic_energy": "Y 73%, O 21%"}, {"frequency_cm-1": 196, "symmetry": "Au (∥ b)", "relative_intensity": 18, "raman_active": false, "kinetic_energy": "Fe 51%, O 27%, Y 15%"}, {"frequency_cm-1": 199, "symmetry": "Au (∥ b)", "relative_intensity": 16, "raman_active": false, "kinetic_energy": "Y 51%, Fe 27%, O 17%"}, {"frequency_cm-1": 205, "symmetry": "Bg", "relative_intensity": null, "raman_active": true, "kinetic_energy": "Y 62%, O 34%"}, {"frequency_cm-1": 207, "symmetry": "Ag", "relative_intensity": null, "raman_active": true, "kinetic_energy": "O 58%, Y 28%"}, {"frequency_cm-1": 209, "symmetry": "Bu (⊥ b)", "relative_intensity": 7, "raman_active": false, "kinetic_energy": "O 47%, Fe 27%"}, {"frequency_cm-1": 213, "symmetry": "Au (∥ b)", "relative_intensity": 5, "raman_active": false, "kinetic_energy": "Fe 47%, Y 26%, O 23%"}, {"frequency_cm-1": 218, "symmetry": "Bg", "relative_intensity": null, "raman_active": true, "kinetic_energy": "O 52%, Y 35%"}, {"frequency_cm-1": 224, "symmetry": "Bu (⊥ b)", "relative_intensity": 3, "raman_active": false, "kinetic_energy": "O 68%, Y 17%"}, {"frequency_cm-1": 225, "symmetry": "Ag", "relative_intensity": null, "raman_active": true, "kinetic_energy": "O 64%, Si 16%"}, {"frequency_cm-1": 236, "symmetry": "Bu (⊥ b)", "relative_intensity": 19, "raman_active": false, "kinetic_energy": "Y 39%, O 34%"}, {"frequency_cm-1": 238, "symmetry": "Bg", "relative_intensity": null, "raman_active": true, "kinetic_energy": "O 68%, Si 17%"}, {"frequency_cm-1": 249, "symmetry": "Au (∥ b)", "relative_intensity": 0, "raman_active": false, "kinetic_energy": "O 62%, Fe 18%"}, {"frequency_cm-1": 251, "symmetry": "Bu (⊥ b)", "relative_intensity": 14, "raman_active": false, "kinetic_energy": "O 49%, Fe 29%, Y 16%"}, {"frequency_cm-1": 259, "symmetry": "Au (∥ b)", "relative_intensity": 2, "raman_active": false, "kinetic_energy": "O 70%, Y 17%"}, {"frequency_cm-1": 271, "symmetry": "Ag", "relative_intensity": null, "raman_active": true, "kinetic_energy": "O 71%, Y 16%"}, {"frequency_cm-1": 272, "symmetry": "Bg", "relative_intensity": null, "raman_active": true, "kinetic_energy": "O 82%"}, {"frequency_cm-1": 273, "symmetry": "Ag", "relative_intensity": null, "raman_active": true, "kinetic_energy": "O 59%, Si 30%"}, {"frequency_cm-1": 276, "symmetry": "Bu (⊥ b)", "relative_intensity": 38, "raman_active": false, "kinetic_energy": "O 46%, Fe 26%, Y 24%"}, {"frequency_cm-1": 296, "symmetry": "Au (∥ b)", "relative_intensity": 7, "raman_active": false, "kinetic_energy": "O 83%"}, {"frequency_cm-1": 298, "symmetry": "Ag", "relative_intensity": null, "raman_active": true, "kinetic_energy": "O 93%"}, {"frequency_cm-1": 300, "symmetry": "Bg", "relative_intensity": null, "raman_active": true, "kinetic_energy": "O 80%"}, {"frequency_cm-1": 309, "symmetry": "Ag", "relative_intensity": null, "raman_active": true, "kinetic_energy": "O 90%"}, {"frequency_cm-1": 311, "symmetry": "Bu (⊥ b)", "relative_intensity": 3, "raman_active": false, "kinetic_energy": "O 90%"}, {"frequency_cm-1": 312, "symmetry": "Bg", "relative_intensity": null, "raman_active": true, "kinetic_energy": "O 78%, Si 19%"}, {"frequency_cm-1": 314, "symmetry": "Au (∥ b)", "relative_intensity": 0, "raman_active": false, "kinetic_energy": "O 74%"}, {"frequency_cm-1": 339, "symmetry": "Bg", "relative_intensity": null, "raman_active": true, "kinetic_energy": "O 70%, Si 25%"}, {"frequency_cm-1": 343, "symmetry": "Au (∥ b)", "relative_intensity": 3, "raman_active": false, "kinetic_energy": "O 81%"}, {"frequency_cm-1": 344, "symmetry": "Bu (⊥ b)", "relative_intensity": 12, "raman_active": false, "kinetic_energy": "O 87%"}, {"frequency_cm-1": 349, "symmetry": "Ag", "relative_intensity": null, "raman_active": true, "kinetic_energy": "O 91%"}, {"frequency_cm-1": 365, "symmetry": "Bg", "relative_intensity": null, "raman_active": true, "kinetic_energy": "O 79%"}, {"frequency_cm-1": 371, "symmetry": "Ag", "relative_intensity": null, "raman_active": true, "kinetic_energy": "O 85%"}, {"frequency_cm-1": 378, "symmetry": "Au (∥ b)", "relative_intensity": 0, "raman_active": false, "kinetic_energy": "O 67%, Si 25%"}, {"frequency_cm-1": 381, "symmetry": "Au (∥ b)", "relative_intensity": 2, "raman_active": false, "kinetic_energy": "O 77%"}, {"frequency_cm-1": 382, "symmetry": "Bu (⊥ b)", "relative_intensity": 1, "raman_active": false, "kinetic_energy": "O 71%, Si 19%"}, {"frequency_cm-1": 400, "symmetry": "Bg", "relative_intensity": null, "raman_active": true, "kinetic_energy": "O 92%"}, {"frequency_cm-1": 413, "symmetry": "Ag", "relative_intensity": null, "raman_active": true, "kinetic_energy": "O 95%"}, {"frequency_cm-1": 413, "symmetry": "Bu (⊥ b)", "relative_intensity": 10, "raman_active": false, "kinetic_energy": "O 76%"}, {"frequency_cm-1": 426, "symmetry": "Bg", "relative_intensity": null, "raman_active": true, "kinetic_energy": "O 78%"}, {"frequency_cm-1": 431, "symmetry": "Ag", "relative_intensity": null, "raman_active": true, "kinetic_energy": "O 78%, Si 19%"}, {"frequency_cm-1": 431, "symmetry": "Au (∥ b)", "relative_intensity": 14, "raman_active": false, "kinetic_energy": "O 77%"}, {"frequency_cm-1": 440, "symmetry": "Bu (⊥ b)", "relative_intensity": 16, "raman_active": false, "kinetic_energy": "O 76%, Si 16%"}, {"frequency_cm-1": 447, "symmetry": "Au (∥ b)", "relative_intensity": 21, "raman_active": false, "kinetic_energy": "O 86%"}, {"frequency_cm-1": 453, "symmetry": "Bg", "relative_intensity": null, "raman_active": true, "kinetic_energy": "O 65%, Be 18%"}, {"frequency_cm-1": 455, "symmetry": "Bu (⊥ b)", "relative_intensity": 21, "raman_active": false, "kinetic_energy": "O 66%, Si 19%"}, {"frequency_cm-1": 477, "symmetry": "Bu (⊥ b)", "relative_intensity": 18, "raman_active": false, "kinetic_energy": "O 76%, Si 17%"}, {"frequency_cm-1": 483, "symmetry": "Bg", "relative_intensity": null, "raman_active": true, "kinetic_energy": "O 76%, Si 22%"}, {"frequency_cm-1": 500, "symmetry": "Ag", "relative_intensity": null, "raman_active": true, "kinetic_energy": "O 70%"}, {"frequency_cm-1": 503, "symmetry": "Au (∥ b)", "relative_intensity": 2, "raman_active": false, "kinetic_energy": "O 74%, Si 20%"}, {"frequency_cm-1": 510, "symmetry": "Au (∥ b)", "relative_intensity": 10, "raman_active": false, "kinetic_energy": "O 83%"}, {"frequency_cm-1": 516, "symmetry": "Bu (⊥ b)", "relative_intensity": 33, "raman_active": false, "kinetic_energy": "O 84%"}, {"frequency_cm-1": 521, "symmetry": "Ag", "relative_intensity": null, "raman_active": true, "kinetic_energy": "O 76%, Si 21%"}, {"frequency_cm-1": 528, "symmetry": "Bu (⊥ b)", "relative_intensity": 0, "raman_active": false, "kinetic_energy": "O 92%"}, {"frequency_cm-1": 531, "symmetry": "Bg", "relative_intensity": null, "raman_active": true, "kinetic_energy": "O 86%"}, {"frequency_cm-1": 566, "symmetry": "Ag", "relative_intensity": null, "raman_active": true, "kinetic_energy": "O 88%"}, {"frequency_cm-1": 572, "symmetry": "Bg", "relative_intensity": null, "raman_active": true, "kinetic_energy": "O 83%"}, {"frequency_cm-1": 591, "symmetry": "Au (∥ b)", "relative_intensity": 0, "raman_active": false, "kinetic_energy": "O 88%"}, {"frequency_cm-1": 625, "symmetry": "Au (∥ b)", "relative_intensity": 0, "raman_active": false, "kinetic_energy": "O 89%"}, {"frequency_cm-1": 628, "symmetry": "Bg", "relative_intensity": null, "raman_active": true, "kinetic_energy": "O 94%"}, {"frequency_cm-1": 634, "symmetry": "Ag", "relative_intensity": null, "raman_active": true, "kinetic_energy": "O 94%"}, {"frequency_cm-1": 646, "symmetry": "Bu (⊥ b)", "relative_intensity": 2, "raman_active": false, "kinetic_energy": "O 90%"}, {"frequency_cm-1": 701, "symmetry": "Au (∥ b)", "relative_intensity": 39, "raman_active": false, "kinetic_energy": "Be 72%, O 26%", "motion": "stretches Be–O"}, {"frequency_cm-1": 717, "symmetry": "Bu (⊥ b)", "relative_intensity": 4, "raman_active": false, "kinetic_energy": "Be 62%, O 34%"}, {"frequency_cm-1": 728, "symmetry": "Au (∥ b)", "relative_intensity": 5, "raman_active": false, "kinetic_energy": "Be 69%, O 22%", "motion": "stretches Be–O"}, {"frequency_cm-1": 729, "symmetry": "Bg", "relative_intensity": null, "raman_active": true, "kinetic_energy": "Be 55%, O 41%"}, {"frequency_cm-1": 732, "symmetry": "Ag", "relative_intensity": null, "raman_active": true, "kinetic_energy": "Be 72%, O 19%", "motion": "stretches Be–O"}, {"frequency_cm-1": 743, "symmetry": "Bu (⊥ b)", "relative_intensity": 42, "raman_active": false, "kinetic_energy": "Be 77%, O 20%", "motion": "stretches Be–O"}, {"frequency_cm-1": 760, "symmetry": "Ag", "relative_intensity": null, "raman_active": true, "kinetic_energy": "Be 77%, O 20%", "motion": "stretches Be–O"}, {"frequency_cm-1": 763, "symmetry": "Bg", "relative_intensity": null, "raman_active": true, "kinetic_energy": "Be 66%, O 30%", "motion": "stretches Be–O"}, {"frequency_cm-1": 826, "symmetry": "Ag", "relative_intensity": null, "raman_active": true, "kinetic_energy": "Be 72%, O 28%", "motion": "stretches Be–O"}, {"frequency_cm-1": 828, "symmetry": "Au (∥ b)", "relative_intensity": 1, "raman_active": false, "kinetic_energy": "Be 79%, O 21%", "motion": "stretches Be–O"}, {"frequency_cm-1": 833, "symmetry": "Bg", "relative_intensity": null, "raman_active": true, "kinetic_energy": "Be 78%, O 21%", "motion": "stretches Be–O"}, {"frequency_cm-1": 844, "symmetry": "Bu (⊥ b)", "relative_intensity": 83, "raman_active": false, "kinetic_energy": "Be 77%, O 21%", "motion": "stretches Be–O"}, {"frequency_cm-1": 879, "symmetry": "Au (∥ b)", "relative_intensity": 75, "raman_active": false, "kinetic_energy": "O 65%, Si 34%", "motion": "stretches Si–O"}, {"frequency_cm-1": 885, "symmetry": "Ag", "relative_intensity": null, "raman_active": true, "kinetic_energy": "O 66%, Si 34%", "motion": "stretches Si–O"}, {"frequency_cm-1": 898, "symmetry": "Bu (⊥ b)", "relative_intensity": 5, "raman_active": false, "kinetic_energy": "O 75%", "motion": "stretches Si–O"}, {"frequency_cm-1": 903, "symmetry": "Bg", "relative_intensity": null, "raman_active": true, "kinetic_energy": "O 63%, Si 36%", "motion": "stretches Si–O"}, {"frequency_cm-1": 906, "symmetry": "Ag", "relative_intensity": null, "raman_active": true, "kinetic_energy": "O 62%, Si 35%", "motion": "stretches Si–O"}, {"frequency_cm-1": 910, "symmetry": "Au (∥ b)", "relative_intensity": 6, "raman_active": false, "kinetic_energy": "O 80%, Be 15%", "motion": "stretches Si–O and Be–O"}, {"frequency_cm-1": 912, "symmetry": "Bu (⊥ b)", "relative_intensity": 77, "raman_active": false, "kinetic_energy": "O 59%, Si 39%", "motion": "stretches Si–O"}, {"frequency_cm-1": 919, "symmetry": "Ag", "relative_intensity": null, "raman_active": true, "kinetic_energy": "O 86%", "motion": "stretches Si–O"}, {"frequency_cm-1": 932, "symmetry": "Bu (⊥ b)", "relative_intensity": 7, "raman_active": false, "kinetic_energy": "O 71%, Si 22%", "motion": "stretches Si–O"}, {"frequency_cm-1": 933, "symmetry": "Bg", "relative_intensity": null, "raman_active": true, "kinetic_energy": "O 74%, Be 24%", "motion": "stretches Be–O and Si–O"}, {"frequency_cm-1": 950, "symmetry": "Au (∥ b)", "relative_intensity": 8, "raman_active": false, "kinetic_energy": "O 60%, Si 38%", "motion": "stretches Si–O"}, {"frequency_cm-1": 987, "symmetry": "Bu (⊥ b)", "relative_intensity": 100, "raman_active": false, "kinetic_energy": "O 61%, Si 38%", "motion": "stretches Si–O"}, {"frequency_cm-1": 991, "symmetry": "Bg", "relative_intensity": null, "raman_active": true, "kinetic_energy": "O 65%, Si 35%", "motion": "stretches Si–O"}, {"frequency_cm-1": 997, "symmetry": "Bg", "relative_intensity": null, "raman_active": true, "kinetic_energy": "O 59%, Si 39%", "motion": "stretches Si–O"}, {"frequency_cm-1": 997, "symmetry": "Ag", "relative_intensity": null, "raman_active": true, "kinetic_energy": "O 61%, Si 38%", "motion": "stretches Si–O"}, {"frequency_cm-1": 1024, "symmetry": "Au (∥ b)", "relative_intensity": 0, "raman_active": false, "kinetic_energy": "O 62%, Si 37%", "motion": "stretches Si–O"}]}, "structure": {"cell": {"a": 4.747, "b": 7.499, "c": 9.944, "beta": 90.61}, "sites": [["Y", "4e", 0.0011, 0.1071, 0.6714], ["Be", "4e", 0.4648, 0.5867, 0.3346], ["Fe", "2a", 0, 0, 0], ["Si", "4e", 0.4814, 0.2201, 0.4222], ["O", "4e", 0.2013, 0.0874, 0.1674], ["O", "4e", 0.2389, 0.0851, 0.4706], ["O", "4e", 0.3079, 0.6521, 0.1954], ["O", "4e", 0.3143, 0.1073, 0.8579], ["O", "4e", 0.324, 0.7133, 0.4506]], "relaxed_in": "r²SCAN+U (U = 2.5 eV on Fe)", "starting_structure": "a calculated one from the Materials Project"}, "ground_state": {"method": "r²SCAN+U", "program": "dft", "energy_above_hull_meV_per_atom": 0, "magnetic_order": "antiferromagnetic", "kind_of_order_is_decided_in_this_method": false}, "notes_on_the_results": {"notes": ["The second strongest line, at 844 cm⁻¹, is 83% as strong as the strongest, so a small error could make them change places.", "The Born charges, as means over directions and each element's atoms, are 3.79 for Y, 1.80 for Be, 2.17 for Fe, 3.40 for Si and −2.02 for O. A line's dipole needn't follow from the mean Born charges, since their principal values run from 1.68 to 2.57 for Fe and from −2.55 to −1.45 for O.", "The remaining notes are on the crystal's structure and ground state.", "The magnetic order is undecided, since the lowest states are too close to rank with confidence.", "The gap depends on the order: in r²SCAN+U and on the same k-points, another state, with a net moment of 4.0 μB per formula unit, has a gap that is 0.09 eV narrower."]}, "run_times": {"this_property": ["r²SCAN+U finite-difference Γ-point phonons with their ground state (34 atoms, 30 k-points, spin-polarised): 35 min on 16 vCPUs (AMD EPYC).", "r²SCAN+U single point with Berry-phase polarisation, 52 runs (34 atoms, 45 k-points, spin-polarised): 20 to 51 s each on 16 vCPUs, summing to 30 min.", "HSE06 single point (34 atoms, 12 k-points, spin-polarised): 5.4 min on 16 vCPUs (AMD EPYC).", "HSE06 DFPT permittivity and Born charges with their ground state (34 atoms, 12 k-points, further k-points of its own for the field's response, spin-polarised): 5.8 min on 32 vCPUs (AMD EPYC).", "Together these used 22 vCPU-hours."]}}